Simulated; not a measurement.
{"formula": "Pd8PtSb2", "space_group": "Immm", "property": "Bader charges", "method": {"name": "r²SCAN, with Bader's analysis of the density", "program": "our DFT code", "known_error": "In our tests on over 100 crystals, our DFT code's and VASP's mean charges of an element differed by 0.01 e in the median, and by about 0.3 e at most, in perchlorates, where our DFT code's match a calculation with all the electrons."}, "notes": ["Sites are numbered by element in the order of the structure's list, and are given only where an element's atoms differ by 0.05 e or more.", "A Bader charge is not an oxidation state: in a salt it's usually smaller, and in an alloy it also counts how the atoms share the space.", "Our own script averages the atoms' charges, and gives any maximum of the density on a bond between two like atoms of a non-metal or metalloid to those atoms.", "Electrons between the atoms, as in an electride, count as an atom's unless the density has a maximum there.", "The values leave out spin–orbit coupling."], "structure": {"cell": {"a": 4.129, "b": 7.39, "c": 11.862}, "sites": [["Pd", "4g", 0, 0.2879, 0], ["Pd", "4i", 0, 0, 0.1528], ["Pd", "8l", 0, 0.232, 0.3408], ["Pt", "2b", 0, 0.5, 0.5], ["Sb", "4j", 0.5, 0, 0.317]], "relaxed_in": "r²SCAN", "starting_structure": "a calculated one from the Alexandria database"}, "values": {"mean_charges_e": {"Pd": -0.13, "Pt": -0.31, "Sb": 0.69}, "charges_of_unlike_sites_e": {"Pd1": -0.13, "Pd2": -0.09, "Pd3": -0.16}, "mean_basin_volumes_Å3": {"Pd": 16.2, "Pt": 17.7, "Sb": 16.8}}, "ground_state": {"method": "r²SCAN", "program": "our DFT code", "energy_above_hull_meV_per_atom": 21, "magnetic_order": "none"}, "run_times": {"this_property": ["Our DFT code, r²SCAN single point with Bader charges (11 atoms, 540 k-points): 47 s on 4 vCPUs (AMD EPYC)."]}}